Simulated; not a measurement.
{"formula": "Ag2In2Se3S", "space_group": "C2", "property": "point defect", "of": {"defect": "Se vacancy", "site": ["Se", "4c", 0.2403, 0.2386, 0.2365]}, "method": {"name": "r²SCAN+rVV10 supercell at one k-point, searched from several starting structures in PBEsol, corrected for its size, and set against HSE06's band edges", "program": "VASP 6.6.1, with our DFT code for the band edges and the permittivity, and pydefect 0.10.1 for the correction", "known_error": "Seven anion vacancies' levels were 0.6 eV from measured ones on average; formation energies were 0.5 eV off for Schottky and Frenkel pairs, nearly all in halides, and a like calculation of neutral oxygen vacancies was 0.8 eV off."}, "notes": ["Charges from +2 to −2 were calculated, in a supercell of 48 atoms whose images lie 11.3 Å apart. There, at one mean-value k-point, away from Γ, VASP relaxed 14 defect structures with PBEsol, and then, with r²SCAN+rVV10, the best at each charge that the defect held. A relaxation stops, often at its first step in the second functional, once it is predicted to gain under 4 meV more in the first or 8 meV in the second, and that gain is counted. One that runs out of steps may have up to 50 meV left. The size correction (after Kumagai and Oba) uses a static permittivity of 10.5 to 11.5 by axis. Of two sites it is on the one that is lowest at a charge of +2, by 0.15 eV in PBEsol. Its other charges were started only there, and on another site its levels may differ.", "The remaining notes are on the crystal's structure and ground state.", "r²SCAN+rVV10 puts Cu's and Ag's filled d levels too high, so such a compound's gap is typically 0.6 to 1.1 eV too narrow, and can close."], "caution": "Some of these results are doubtful; see the notes after them.", "values": {"host_band_gap_eV": 1.17, "stable_charges": [2, 0], "transition_levels": [{"charges": "+2/0", "above_valence_band_eV": 0.12, "below_conduction_band_eV": 1.04}], "formation_energy_with_fermi_level_at_valence_band_top_eV": {"+2": 1.26, "0": 1.51, "-1": 2.83}, "formation_energy_with_fermi_level_in_mid_gap_eV": 1.51, "growth_for_these_energies": {"favours_the_defect": "most", "chemical_potentials_from_elements_at_0_K_eV": {"Se": -0.37}, "in_equilibrium_with": ["elemental Ag", "solid AgIn₅S₈ from the Materials Project", "solid AgInSe₂ from the Materials Project"]}, "opposite_growth": {"chemical_potentials_from_elements_at_0_K_eV": {"Se": -0.05}, "in_equilibrium_with": ["solid AgIn₅S₈ from the Materials Project", "solid AgInSe₂ from the Materials Project", "solid AgSe₂ (structure by analogy)"], "adds_to_formation_energy_eV": 0.32}}, "structure": {"cell": {"a": 13.032, "b": 6.131, "c": 5.966, "beta": 117.44}, "sites": [["Ag", "4c", 0.1118, 0, 0.8065], ["In", "4c", 0.1266, 0.5084, 0.3721], ["Se", "2a", 0, 0.7637, 0], ["Se", "4c", 0.2403, 0.2386, 0.2365], ["S", "2b", 0, 0.292, 0.5]], "relaxed_in": "r²SCAN+rVV10", "starting_structure": "a calculated one, made by putting other elements into a structure from the Materials Project or the Crystallography Open Database and relaxing it with the learned potential PET-OMat"}, "ground_state": {"method": "r²SCAN+rVV10", "program": "our DFT code", "energy_above_hull_meV_per_atom": 2, "magnetic_order": "none"}, "notes_on_the_results": {"notes": ["Aligned by the mean electrostatic potential, HSE06's valence-band top lies 0.36 eV below r²SCAN+rVV10's, and its conduction-band bottom 0.22 eV above r²SCAN+rVV10's, whose gap is 0.58 eV with the supercell's settings. Unless it is said below, a deep level stays put while those edges move, so its depth changes by that edge's shift.", "The level (+2/0) takes more than one electron at once (negative U), and there the charge +1 lies at most 0.12 eV higher (as 0 with a free hole). No negative state was found to be stable in the gap (though the crossing (0/−1) lies only 0.15 eV inside the conduction band).", "At a charge of +2, one In atom nearby moves 1.0 Å away from the site, and then has 1 S at 2.44 Å and 2 Se at 2.53 Å, while one other In atom moves 0.8 Å away from the site. At a charge of 0, one Ag atom nearby moves 1.2 Å towards the site, and then has 1 S at 2.62 Å, 2 Se at 2.81 to 2.91 Å, 1 Ag at 2.84 Å and 2 In at 3.02 to 3.10 Å, while one other Ag atom moves 0.8 Å towards the site.", "These energies put the crystal 2 meV per atom above its competing phases of other formulas, which is within the functional's error, so it is taken as level with them, which narrows the chemical potentials' range or fixes them.", "That near the valence-band top, and at so high a charge, (+2/0) may not lie in the gap at all, given the error of the correction for the cell's size.", "These numbers aren't settled, and are only for information. With the Fermi level at the valence-band top, the formation energy came out at 4.45 eV at a charge of −2.", "The level (+2/0) lies inside r²SCAN's own valence band, and would leave the gap if it moved with that edge to HSE06's. Only the nearest neighbours are listed, so longer bonds may be left out."]}, "run_times": {"this_property": ["Our DFT code, r²SCAN single point, 2 runs (8 atoms): 6 s (50 k-points) and 24 s (200 k-points) on 4 vCPUs (AMD EPYC).", "Our DFT code, r²SCAN single point with band energies (8 atoms, 135 k-points, bands at 179 k-points): 15 s on 16 vCPUs (AMD EPYC).", "Our DFT code, r²SCAN single point with band energies, 2 runs (8 atoms): 18 s (135 k-points, bands at 5 k-points) and 23 s (5×5×5 k-mesh, bands at 4 k-points) on 4 vCPUs (AMD EPYC).", "Our DFT code, HSE06 single point (8 atoms, 75 k-points): 78 s on 16 vCPUs (AMD EPYC).", "Our DFT code, r²SCAN DFPT Γ-point phonons, permittivity and Born charges with their ground state (8 atoms, 200 k-points, further k-points of its own for the field's response): 2.3 min on 16 vCPUs (AMD EPYC).", "pydefect, finite-size charge corrections, 17 runs: 2 to 3 s each on 4 vCPUs (AMD EPYC), summing to 44 s.", "Its runs, timed or not, include those on the perfect crystal, and any on an element, but not those behind its hull of competing phases."]}}